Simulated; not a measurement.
{"formula": "Ca7NbSi4O17F", "space_group": "Pc", "property": "point defect", "of": {"defect": "Si vacancy", "site": ["Si", "2a", 0.3347, 0.0535, 0.6924]}, "method": {"name": "r²SCAN supercell at one k-point, searched from several starting structures in PBEsol, corrected for its size, and set against HSE06's band edges", "program": "VASP 6.6.1, with our DFT code for the band edges and the permittivity, and pydefect 0.10.1 for the correction"}, "notes": ["Charges from +4 to −4 were calculated, in a supercell of 120 atoms whose images lie 10.9 Å apart. There, at one mean-value k-point, away from Γ, VASP relaxed 76 defect structures with PBEsol, and then, with r²SCAN, the best at each charge that the defect held. A relaxation stops, often at its first step in the second functional, once it is predicted to gain under 4 meV more in the first or 8 meV in the second, and that gain is counted. One that runs out of steps may have up to 50 meV left. The size correction (after Kumagai and Oba) uses a static permittivity of 9.5 to 13.3 by axis. Of two sites it is on the one that is lowest at a charge of −4, by 1.06 eV in PBEsol. Its other charges were started only there, and on another site its levels may differ. Of the four sites that Si has, only three were calculated.", "The remaining notes are on the crystal's structure and ground state.", "In a wide-gap oxide of Ti, V, Nb, Ta, Mo or W, the gap in r²SCAN is typically 0 to 15% below the measured edge of absorption, by our tests."], "caution": "Some of these results are doubtful; see the notes after them.", "values": {"stable_charges": null, "transition_levels": null, "formation_energy_with_fermi_level_at_valence_band_top_eV": null, "formation_energy_with_fermi_level_in_mid_gap_eV": null}, "structure": {"cell": {"a": 7.382, "b": 10.436, "c": 10.824, "beta": 109.7}, "sites": [["Ca", "2a", 0, 0.1197, 0], ["Ca", "2a", 0.1358, 0.3345, 0.7345], ["Ca", "2a", 0.2054, 0.1479, 0.3773], ["Ca", "2a", 0.3299, 0.3643, 0.152], ["Ca", "2a", 0.5132, 0.1294, 0.9783], ["Ca", "2a", 0.647, 0.3466, 0.7478], ["Ca", "2a", 0.7135, 0.1677, 0.3908], ["Nb", "2a", 0.8258, 0.3603, 0.1271], ["Si", "2a", 0.0321, 0.4321, 0.4495], ["Si", "2a", 0.3347, 0.0535, 0.6924], ["Si", "2a", 0.4492, 0.4458, 0.4323], ["Si", "2a", 0.8959, 0.0581, 0.7018], ["O", "2a", 0.0158, 0.2805, 0.4687], ["O", "2a", 0.0565, 0.2629, 0.1862], ["O", "2a", 0.1131, 0.0306, 0.6942], ["O", "2a", 0.2602, 0.4733, 0.4776], ["O", "2a", 0.3155, 0.002, 0.5481], ["O", "2a", 0.3912, 0.2021, 0.727], ["O", "2a", 0.4181, 0.4694, 0.8011], ["O", "2a", 0.4561, 0.0348, 0.3138], ["O", "2a", 0.4541, 0.2974, 0.3941], ["O", "2a", 0.6244, 0.4877, 0.5627], ["O", "2a", 0.6418, 0.271, 0.1788], ["O", "2a", 0.7518, 0.2797, 0.9635], ["O", "2a", 0.7622, 0.0058, 0.5608], ["O", "2a", 0.8745, 0.2091, 0.7253], ["O", "2a", 0.9067, 0.4871, 0.3052], ["O", "2a", 0.9031, 0.0236, 0.3302], ["O", "2a", 1.0053, 0.4953, 0.0756], ["F", "2a", 0.233, 0.2528, 0.9564]], "relaxed_in": "r²SCAN", "starting_structure": "a measured one from the Crystallography Open Database"}, "ground_state": {"method": "r²SCAN", "program": "our DFT code", "energy_above_hull_meV_per_atom": 0, "magnetic_order": "none"}, "notes_on_the_results": {"notes": ["The band edges are HSE06's, by our DFT code, 5.6 eV apart. Aligned by the mean electrostatic potential, HSE06's valence-band top lies 0.78 eV below r²SCAN's, and its conduction-band bottom 0.45 eV above r²SCAN's, whose gap is 4.36 eV with the supercell's settings. Unless it is said below, a deep level stays put while those edges move, so its depth changes by that edge's shift.", "The defect's levels aren't settled, since at a charge of 0, −2, −3 and −4 a run didn't finish or didn't settle.", "The study goes on without counting those runs of the defect, so none of the numbers below is settled. As the Fermi level rises through the gap, the defect's charge goes from +3 to +2, then +1, then 0, then −2, then −4. (+3/+2) lies 0.57 eV above the valence-band top and 5.01 eV below the conduction-band bottom. (+2/+1) lies 1.16 eV above the valence-band top and 4.43 eV below the conduction-band bottom. (+1/0) lies 2.05 eV above the valence-band top and 3.54 eV below the conduction-band bottom. (0/−2) lies 3.23 eV above the valence-band top and 2.36 eV below the conduction-band bottom. It takes more than one electron at once (negative U), and there the charge −1 lies 0.36 eV higher. (−2/−4) lies 3.67 eV above the valence-band top and 1.92 eV below the conduction-band bottom. It takes more than one electron at once (negative U), and there the charge −3 lies 0.31 eV higher.", "At a charge of −4, one Ca atom nearby moves 2.8 Å, into the empty site, and then has 4 O at 2.18 to 2.31 Å. At a charge of −2, one O atom nearby moves 2.0 Å, and then has 1 O at 1.48 Å. At a charge of 0, one O atom nearby moves 1.6 Å, into the empty site, and then has 2 O at 1.44 Å. At a charge of +1, with one unpaired electron and 93% of the atoms' spin on three O, one O atom nearby moves 1.7 Å, into the empty site, and then has 2 O at 1.32 to 1.36 Å. At a charge of +2, one O atom nearby moves 2.2 Å, into the empty site, and then has 1 O at 1.36 Å, while one other O atom moves 1.6 Å, and 4 atoms have between them formed 2 O–O bonds of 1.33 to 1.36 Å.", "Formation energy, not settled: 4.54 eV with the Fermi level in mid-gap (0.77 eV at the valence-band top and −4.01 eV at the conduction-band bottom), under the conditions of growth that favour the defect most, with a chemical potential, counted from the element at 0 K, of −7.61 eV for Si, in equilibrium with O₂ gas at 1000 K and 1 bar, solid Ca₂Nb₂O₇ from the Materials Project, solid Ca₄Si₂O₇F₂ from the Materials Project and solid Ca₂SiO₄ from the Materials Project. Under the conditions that favour it least, it costs 6.53 eV more. Where the energy is below zero, the defect would form until it had moved the Fermi level.", "At a charge of −2 the defect can capture a hole from the valence-band top, which frees 2.87 eV. Its luminescence isn't settled, since its levels aren't, so these numbers are only for information. The atoms then rearrange, by 19.9 amu^½ Å in mass-weighted distance, and give 1.17 eV to phonons, so the emission peaks at 1.70 eV. Of that relaxation, 0.43 eV is the correction for the cell's size, mostly for the ions' polarisation beyond it. The motion and its forces are only those within the cell. An atom moves by 1.5 Å or more, so that distance is too long if a like site lies nearer. By the forces that set off that motion, the phonons' mean energy is 57 meV, and so the Huang–Rhys factor is 21. That makes the band 0.61 eV wide at half its height in the cold, and 0.68 eV at 300 K. The two states' parabolas cross 0.62 eV up, which is the classical barrier to capture without light. Any error in HSE06's gap passes into these energies. This capture is at the level (−1/−2), 2.87 eV above the valence-band top and 2.72 eV below the conduction-band bottom. That isn't among the levels above, since the state at a charge of −1 misses being stable by 0.36 eV where it comes nearest. In that state, with one unpaired electron and 83% of the atoms' spin on two O, one O atom nearby moves 1.4 Å, and then has 1 O at 1.34 Å.", "At a charge of 0, −1, −2, −3 and −4 at least one starting structure didn't settle, or rearranged the whole cell, and is left out. It didn't settle on every site, so a lower one may have been missed. At a charge of −2 or above, the vacancy's holes can bond the anions around it in many ways. So further starting structures brought those anions together, or moved one towards the empty site. The most promising new structures, if any, were also relaxed in r²SCAN, and count where it finds them clearly lower. A still lower one isn't ruled out.", "At a charge of −4 it has in effect become Ca on Si's site beside a vacancy of Ca. No barrier to that change was calculated, so a plain vacancy may persist, with other levels. Only the nearest neighbours are listed, so longer bonds may be left out."], "on_the_method": {"known_error": "This sort of defect wasn't checked systematically, but donors' levels deeper than 0.1 eV were 0.4 eV from measured ones on average, and anion vacancies' 0.6 eV; formation energies were 0.5 eV off for Schottky and Frenkel pairs, nearly all in halides, and a like calculation of neutral oxygen vacancies was 0.8 eV off."}}, "run_times": {"this_property": ["Our DFT code, r²SCAN single point (60 atoms, 20 k-points): 20 s on 16 vCPUs (AMD EPYC).", "Our DFT code, HSE06 single point with band energies (60 atoms, 6 k-points, bands at 3 k-points): 11 min on 16 vCPUs (AMD EPYC).", "Our DFT code, r²SCAN single point with band energies (60 atoms, 36 k-points, bands at 4 k-points): 36 s on 16 vCPUs (AMD EPYC).", "Our DFT code, r²SCAN DFPT Γ-point phonons, permittivity and Born charges with their ground state (60 atoms, 20 k-points, further k-points of its own for the field's response): 9.6 min on 16 vCPUs (AMD EPYC).", "pydefect, finite-size charge corrections, 65 runs: 2 to 4 s each on 4 vCPUs, summing to 2.8 min.", "Its runs, timed or not, include those on the perfect crystal, and any on an element, but not those behind its hull of competing phases."]}}